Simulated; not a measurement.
{"formula": "Na4Se3S", "space_group": "P3m1", "property": "relaxed structure and formation energy", "method": {"name": "r²SCAN", "program": "dft", "known_error": "On compounds other than oxides and halides in our tests, it missed measured formation enthalpies by 0.06 eV per atom and volumes by 1.6% on average. Its competing phases and elements may have used any of our builds. Put on one zero, their energies agreed within 0.13 meV per atom in nine of ten, but about one magnetic run in fifty ended in another state."}, "notes": ["A learned potential took the relaxation's first steps, and DFT finished it. No distortion of lower symmetry was looked for, except any that an order of spins or orbitals brings, so the crystal may be unstable against one.", "The hull is built from a list of measured and predicted phases of these elements, in the same method. Most of those were relaxed by a learned potential and then loosely by DFT, which in a few left the potential's cell as it was.", "A label such as Na1 counts that element's sites, in the structure's order.", "The formation energy is relative to bcc Na, trigonal Se and orthorhombic S₈.", "Our list of phases has no other structure of this formula, so none was compared."], "structure": {"cell": {"a": 4.608, "c": 10.628}, "sites": [["Na", "1a", 0, 0, 0], ["Na", "1a", 0, 0, 0.492], ["Na", "1b", "1/3", "2/3", 0.234], ["Na", "1c", "2/3", "1/3", 0.7467], ["Se", "1b", "1/3", "2/3", 0.6301], ["Se", "1b", "1/3", "2/3", 0.86], ["Se", "1c", "2/3", "1/3", 0.3519], ["S", "1c", "2/3", "1/3", 0.1348]], "relaxed_in": "r²SCAN", "before_relaxation": {"source": "a calculated one from the Open Quantum Materials Database", "space_group": "P3m1", "cell": {"a": 4.649, "c": 10.558}, "sites": [["Na", "1a", 0, 0, 0], ["Na", "1a", 0, 0, 0.4927], ["Na", "1b", "1/3", "2/3", 0.2363], ["Na", "1c", "2/3", "1/3", 0.7457], ["Se", "1b", "1/3", "2/3", 0.6271], ["Se", "1b", "1/3", "2/3", 0.8612], ["Se", "1c", "2/3", "1/3", 0.3548], ["S", "1c", "2/3", "1/3", 0.1345]]}}, "values": {"formation_energy_eV_per_atom": -0.993, "energy_above_hull_meV_per_atom": 6, "cohesive_energy_eV_per_atom": 2.85, "band_gap_eV": 0.98, "gap_is_direct": true, "least_direct_gap_eV": 0.98, "density_g_per_cm3": 3.07, "volume_Å3_per_atom": 24.43, "magnetic_order": "none", "dimensions_of_bonding": 3, "is_polar": true, "nearest_neighbours_Å": {"Se–S": 2.31, "Se–Se": 2.44, "Na–S": 2.86, "Na–Se": 2.92}, "neighbours": {"Na1": "3 S at 3.02 Å and 3 Se at 3.05 Å [NaS₃Se₃ octahedron, angles 81 to 99°]", "Na2": "6 Se (3 at 3.04 and 3 at 3.05 Å) [NaSe₆ octahedron, angles 82 to 99°]", "Na3": "3 S at 2.86 Å and 3 Se at 2.94 Å", "Na4": "6 Se (3 at 2.92 and 3 at 2.93 Å)", "Se1 and Se2": "1 Se at 2.44 Å and 6 Na at 2.92 to 3.05 Å", "Se3": "1 S at 2.31 Å and 6 Na (3 at 2.94 and 3 at 3.05 Å)", "S": "1 Se at 2.31 Å and 6 Na (3 at 2.86 and 3 at 3.02 Å)"}, "shortest_distances_of_other_pairs_Å": {"Na–Na": 3.64}, "lowest_mixture_of_other_formulas": [{"formula": "Na2Se2", "space_group": "P6_3/mmc", "share_of_atoms": 0.75, "formation_energy_eV_per_atom": -0.997, "structure_is_from": "the Materials Project"}, {"formula": "Na2S2", "space_group": "P6_3/mmc", "share_of_atoms": 0.25, "formation_energy_eV_per_atom": -1.007, "structure_is_from": "the Materials Project"}], "energy_above_that_mixture_meV_per_atom": 6}, "notes_on_the_results": {"notes": ["Through their 3 S, Na1 and Na3 each share edges with 3 Na, and corners with 9 Na (Na–S–Na 99 to 173°). That count leaves out Se.", "The relaxed crystal is itself among the listed phases, one from OQMD.", "No moments survive from a start with parallel spins.", "The band gap is direct, at Γ.", "At its size, the gap in r²SCAN is typically 20 to 40% too narrow, by our tests, and can be under half the real one."]}, "run_times": {"relaxation_and_ground_state": ["The learned potential PET-MAD, first guess at the structure, which DFT may not use (8 atoms): 14 s on 4 vCPUs (AMD EPYC).", "r²SCAN single point, 2 runs (8 atoms): 13 s (75 k-points, spin-polarised) and 22 s (243 k-points) on 4 vCPUs (Intel Xeon).", "r²SCAN relaxation (8 atoms, 144 k-points, 5 steps): 19 s on 4 vCPUs (Intel Xeon).", "r²SCAN single point with band energies, 2 runs (8 atoms, 144 k-points): 16 s (bands at 3 k-points) and 21 s (bands at 69 k-points) on 4 vCPUs (Intel Xeon).", "Together these used 7.0 vCPU-minutes."]}}